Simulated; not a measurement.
{"material": "amorphous SiO₂/largely crystalline HfO₂ with an oxide layer of 75% In and 25% Ge", "family": "dipole layers between amorphous silica and largely crystalline hafnia", "design": {"dopant": "Ge", "codopant": "In", "share": 75}, "added_cations_1e14_per_cm2": {"Ge": 1.81, "In": 5.44}, "method": "Learned potentials made this structure. NEP89 quenched the two films, and PET-MAD relaxed them, and then, with every mass set to 25 u, melted the middle of the stack at 5000 K, held it at 3200 K for 4.5 ps, cooled it to 1400 K in 9 ps and then to 100 K, and relaxed it. r²SCAN at 500 eV (PAW, Γ point, dipole correction) then relaxed it for up to 12 steps, towards 0.12 eV/Å. Atoms tagged 0 stayed where the potentials put them, and those tagged 2 moved as one body. The undoped stacks' and crystalline oxides' values were calculated beforehand in the DFT code, with the same PAW files. A threshold shift is the vacuum step of a blank, which is the same stack with a layer of HfO₂, less this stack's.", "check_against_measurements": "This method missed its check: for six elements, differences between mean shifts were 0.32 V off, where 0.25 was allowed and predicting no change gives 0.44. That supports a large change's direction, and not its size. The other quantities are unchecked. No measured shift was compared for Ge. No measured shift was compared for In.", "limits": "There is no silicon channel, gate metal or fixed charge, and the layer was put at the interface by hand. The potentials have no explicit long-range electrostatics. PET-MAD's energies favour large dipoles more than r²SCAN's do, so it probably exaggerates differences between layers. The slab's free faces can set its gap. The melt's height is fixed by an assumed volume for each oxide, which the added thickness mostly repeats.", "note": "This is one small glass. Its step scatters from glass to glass by 0.6 to 1.2 V, depending on the layer, so only the mean of many is a prediction. A state's shares are as the DFT code divides it among the atoms, and another division would give other shares.", "zero_of_the_shifts": "The blank only adds HfO₂ to HfO₂, which should shift nothing, yet its vacuum step lies 0.26 ± 0.05 V from that of the stack with no layer, for an unknown cause. So the zero of these shifts is unsure by about that much, and those from the blank were mostly more negative than the measured ones. This layer's mean shift is negative from the blank and positive from the stack with no layer, so the calculation doesn't show which way it moves a threshold.", "threshold_shift_of_all_cells_V": {"mean": -0.143, "standard_error": 0.076, "cells": 127, "mean_from_the_stack_with_no_layer": 0.118}, "r2SCAN": {"vacuum_step_hafnia_less_silica_eV": -2.27, "slab_gap_eV": 3.461, "highest_filled_state_shares": {"O": 0.94, "Si": 0.0, "Hf": 0.05, "Ge": 0.0, "In": 0.01}, "lowest_empty_state_shares": {"O": 0.57, "Si": 0.02, "Hf": 0.07, "Ge": 0.04, "In": 0.29}, "threshold_shift_V": 0.326, "largest_force_left_eV_per_angstrom": 0.119, "dopants": {"Ge": {"effective_coordination_number": 4.37, "oxygen_bond_angstrom": 1.792, "share_of_its_oxygens_on_Si": 0.11, "share_of_its_oxygens_on_Hf": 0.78}, "In": {"effective_coordination_number": 4.94, "oxygen_bond_angstrom": 2.148, "share_of_its_oxygens_on_Si": 0.38, "share_of_its_oxygens_on_Hf": 0.62}}, "Si_O_Si_bridges": 42, "oxygens_on_one_Si": 12, "O_O_bonds": 0}, "structure_from_the_learned_potentials": {"cell_angstrom": [10.5, 10.5, 29.0], "elements": "O O O O O Si Si O Si Si Si Si O O O O O O Si O O O Si O Si Si O Si Si O O O O O O Si O O O O Si O O O O Si Si Si O O O Si Si Si O O O O O O O Si O O O Si O O Si Si O O Hf Hf O Hf Hf O Hf O O O O O Hf O O O O Hf O O Hf Hf Hf Hf Hf O Hf O O Hf Hf O O O O O O O O Hf O O Hf O Hf O O O O O Hf O O Hf O O O O O Hf O O O O Hf O Hf O O O Hf O Ge O O In In O O O O O Ge In O In O In O O O In O", "tags": "111000101010110100111100010011000101110011101011010100111101110001110000212121122211121111122121111122212111222222222221211111122122211121121222111111111111111111111", "positions_angstrom": [[2.358, 2.681, 16.668], [1.7, 7.659, 10.18], [7.919, 10.42, 12.925], [3.056, 2.138, 5.326], [9.836, 2.84, 7.618], [6.588, 8.017, 8.575], [6.547, 10.039, 13.713], [6.633, 6.939, 7.371], [3.008, 8.248, 9.449], [5.746, 5.693, 6.883], [6.138, 3.227, 11.198], [9.728, 3.36, 6.064], [9.186, 9.816, 10.609], [0.852, 3.173, 14.243], [7.892, 8.933, 8.421], [9.97, 1.319, 12.138], [4.562, 0.267, 6.493], [6.863, 2.815, 7.558], [6.493, 6.298, 11.342], [1.916, 0.368, 11.921], [7.643, 2.837, 11.542], [6.614, 7.248, 10.018], [1.737, 2.535, 6.159], [1.404, 1.349, 7.236], [3.181, 6.99, 6.739], [0.374, 6.958, 9.553], [0.522, 5.616, 8.568], [4.098, 9.515, 7.36], [9.363, 10.245, 12.176], [4.378, 7.58, 15.639], [2.936, 9.624, 8.511], [5.341, 8.984, 8.249], [10.031, 4.957, 6.189], [1.504, 3.007, 11.679], [1.696, 6.51, 6.337], [0.974, 1.514, 11.332], [4.078, 8.487, 10.634], [5.369, 6.923, 12.333], [3.284, 7.019, 8.373], [5.412, 4.876, 8.244], [3.832, 3.173, 16.062], [0.63, 1.525, 9.735], [5.972, 4.826, 11.013], [1.871, 3.975, 6.928], [5.106, 2.589, 12.275], [6.883, 3.196, 5.964], [9.496, 6.031, 12.306], [1.127, 4.002, 12.891], [3.531, 8.483, 6.237], [2.114, 5.234, 13.034], [0.426, 2.668, 5.204], [4.485, 8.28, 12.184], [5.512, 3.273, 8.359], [0.095, 1.511, 8.191], [10.242, 8.232, 8.753], [6.748, 9.081, 15.008], [10.052, 6.518, 10.871], [10.3, 9.334, 13.069], [6.562, 4.777, 5.834], [5.944, 0.921, 14.299], [7.468, 9.364, 17.834], [9.251, 9.506, 9.002], [9.449, 0.382, 8.093], [4.343, 6.039, 6.158], [8.344, 2.953, 5.356], [5.349, 2.377, 13.838], [5.583, 2.632, 9.808], [5.479, 9.476, 12.652], [0.892, 5.282, 7.029], [4.426, 1.811, 6.117], [4.299, 2.592, 7.54], [5.72, 2.302, 5.268], [7.322, 1.93, 23.366], [0.23, 2.977, 19.783], [2.07, 0.786, 23.786], [9.163, 0.372, 18.345], [3.822, 1.937, 23.366], [7.106, 6.75, 16.96], [7.304, 3.054, 19.665], [2.066, 6.04, 23.794], [0.319, 3.19, 21.787], [9.07, 8.48, 23.735], [2.051, 4.115, 20.07], [9.255, 8.31, 15.986], [4.007, 3.331, 19.691], [5.574, 0.786, 23.789], [1.489, 5.297, 16.139], [9.403, 5.104, 16.2], [5.651, 1.931, 19.873], [0.267, 3.435, 16.114], [9.005, 1.822, 19.738], [0.317, 5.715, 21.979], [3.817, 7.19, 23.364], [1.913, 0.751, 17.716], [9.07, 9.848, 22.257], [8.962, 5.521, 18.222], [7.144, 8.288, 19.647], [0.381, 9.703, 18.056], [10.478, 6.777, 15.62], [5.088, 2.475, 16.896], [9.067, 6.038, 23.796], [0.319, 1.933, 23.367], [5.571, 9.851, 22.261], [3.787, 4.836, 18.339], [5.569, 6.042, 23.793], [1.721, 7.801, 15.273], [5.645, 9.789, 19.984], [1.791, 6.842, 19.906], [7.322, 0.465, 21.968], [5.569, 3.228, 23.741], [9.07, 3.225, 23.749], [2.069, 9.854, 22.257], [2.066, 8.481, 23.729], [0.318, 8.441, 21.777], [7.32, 7.187, 23.366], [0.318, 0.468, 21.971], [9.069, 4.597, 22.274], [7.329, 3.188, 21.788], [5.566, 8.482, 23.735], [2.008, 9.452, 20.117], [3.82, 8.442, 21.777], [9.997, 4.435, 12.485], [1.869, 5.612, 18.329], [10.468, 1.626, 17.204], [7.303, 1.406, 17.879], [5.338, 0.627, 18.411], [8.99, 4.403, 20.085], [7.324, 8.437, 21.779], [3.818, 5.714, 21.98], [3.557, 1.55, 18.742], [3.823, 0.468, 21.973], [5.569, 4.602, 22.271], [2.071, 3.228, 23.741], [0.222, 4.233, 18.187], [8.696, 7.066, 19.495], [5.691, 4.375, 20.194], [0.318, 7.189, 23.363], [3.793, 9.769, 17.693], [0.354, 8.296, 19.565], [9.068, 0.781, 23.787], [9.06, 9.61, 20.02], [7.321, 5.714, 21.98], [2.066, 4.601, 22.27], [3.821, 3.19, 21.784], [7.588, 8.329, 16.335], [8.976, 2.596, 15.261], [3.915, 2.551, 14.555], [5.021, 6.24, 17.271], [7.159, 2.884, 16.277], [2.946, 7.364, 17.699], [10.006, 6.643, 13.691], [4.21, 4.774, 15.788], [6.542, 3.385, 14.334], [1.194, 1.389, 19.446], [3.075, 8.622, 16.339], [3.052, 6.196, 14.557], [3.2, 8.144, 13.146], [1.75, 9.609, 13.607], [2.372, 10.176, 15.668], [3.63, 8.239, 19.613], [7.441, 4.151, 17.94], [7.886, 6.154, 12.172], [0.145, 6.855, 17.901], [8.649, 2.832, 13.262], [5.474, 7.277, 19.14]]}, "structure_after_r2SCAN": {"cell_angstrom": [10.5, 10.5, 29.0], "elements": "O O O O O Si Si O Si Si Si Si O O O O O O Si O O O Si O Si Si O Si Si O O O O O O Si O O O O Si O O O O Si Si Si O O O Si Si Si O O O O O O O Si O O O Si O O Si Si O O Hf Hf O Hf Hf O Hf O O O O O Hf O O O O Hf O O Hf Hf Hf Hf Hf O Hf O O Hf Hf O O O O O O O O Hf O O Hf O Hf O O O O O Hf O O Hf O O O O O Hf O O O O Hf O Hf O O O Hf O Ge O O In In O O O O O Ge In O In O In O O O In O", "tags": "111000101010110100111100010011000101110011101011010100111101110001110000212121122211121111122121111122212111222222222221211111122122211121121222111111111111111111111", "positions_angstrom": [[1.986, 3.06, 16.53], [1.653, 7.646, 10.158], [7.762, 10.653, 12.815], [3.056, 2.138, 5.326], [9.836, 2.84, 7.618], [6.588, 8.017, 8.575], [6.343, 10.318, 13.546], [6.633, 6.939, 7.371], [2.963, 8.241, 9.424], [5.746, 5.693, 6.883], [5.92, 3.347, 11.204], [9.728, 3.36, 6.064], [9.141, 9.864, 10.58], [0.578, 3.451, 14.12], [7.892, 8.933, 8.421], [9.879, 1.462, 12.048], [4.562, 0.267, 6.493], [6.863, 2.815, 7.558], [6.35, 6.373, 11.355], [1.848, 0.472, 11.901], [7.431, 2.979, 11.549], [6.556, 7.272, 10.019], [1.737, 2.535, 6.159], [1.404, 1.349, 7.236], [3.181, 6.99, 6.739], [0.331, 7.01, 9.462], [0.522, 5.616, 8.568], [4.098, 9.515, 7.36], [9.227, 10.399, 12.116], [4.123, 7.863, 15.62], [2.936, 9.624, 8.511], [5.341, 8.984, 8.249], [10.031, 4.957, 6.189], [1.472, 3.099, 11.646], [1.696, 6.51, 6.337], [0.924, 1.619, 11.303], [4.035, 8.476, 10.584], [5.375, 7.154, 12.393], [3.284, 7.019, 8.373], [5.412, 4.876, 8.244], [3.464, 3.485, 15.899], [0.62, 1.581, 9.717], [5.685, 4.944, 11.078], [1.871, 3.975, 6.928], [4.822, 2.676, 12.185], [6.883, 3.196, 5.964], [9.37, 6.142, 12.114], [1.03, 4.183, 12.75], [3.531, 8.483, 6.237], [2.021, 5.405, 12.879], [0.426, 2.668, 5.204], [4.419, 8.447, 12.136], [5.512, 3.273, 8.359], [0.095, 1.511, 8.191], [10.29, 8.315, 8.647], [6.426, 9.268, 14.778], [9.828, 6.693, 10.682], [10.126, 9.528, 13.076], [6.562, 4.777, 5.834], [5.751, 1.173, 14.211], [7.155, 9.801, 17.581], [9.244, 9.524, 8.977], [9.449, 0.382, 8.093], [4.343, 6.039, 6.158], [8.344, 2.953, 5.356], [5.04, 2.588, 13.758], [5.524, 2.669, 9.81], [5.296, 9.773, 12.46], [0.892, 5.282, 7.029], [4.426, 1.811, 6.117], [4.299, 2.592, 7.54], [5.72, 2.302, 5.268], [6.864, 2.45, 23.108], [-0.218, 3.445, 19.544], [1.612, 1.306, 23.528], [8.718, 0.852, 18.162], [3.364, 2.456, 23.108], [6.865, 7.177, 16.911], [6.856, 3.554, 19.434], [1.609, 6.56, 23.536], [-0.139, 3.71, 21.529], [8.612, 9.0, 23.477], [1.618, 4.592, 19.828], [8.947, 8.665, 15.679], [3.566, 3.737, 19.452], [5.116, 1.306, 23.531], [1.165, 5.673, 15.959], [9.057, 5.537, 15.969], [5.239, 2.398, 19.656], [-0.056, 3.853, 15.962], [8.555, 2.327, 19.54], [-0.141, 6.235, 21.721], [3.359, 7.71, 23.105], [1.472, 1.119, 17.645], [8.612, 10.367, 21.999], [8.551, 6.028, 17.981], [6.757, 8.754, 19.412], [-0.1, 10.155, 17.84], [10.2, 7.153, 15.378], [4.7, 2.859, 16.805], [8.609, 6.558, 23.538], [-0.139, 2.453, 23.108], [5.113, 10.371, 22.003], [3.367, 5.263, 18.12], [5.111, 6.562, 23.535], [1.498, 8.125, 15.07], [5.292, 10.248, 19.774], [1.332, 7.3, 19.735], [6.864, 0.985, 21.71], [5.111, 3.748, 23.483], [8.612, 3.744, 23.491], [1.611, 10.374, 21.999], [1.608, 9.001, 23.471], [-0.139, 8.961, 21.518], [6.862, 7.707, 23.108], [-0.139, 0.988, 21.713], [8.611, 5.117, 22.016], [6.871, 3.708, 21.529], [5.108, 9.002, 23.477], [1.598, 9.952, 19.783], [3.362, 8.962, 21.519], [9.938, 4.579, 12.211], [1.46, 6.062, 18.157], [10.097, 2.109, 17.127], [6.918, 1.861, 17.646], [4.95, 1.079, 18.178], [8.529, 4.917, 19.831], [6.866, 8.957, 21.521], [3.36, 6.234, 21.722], [3.144, 1.891, 18.583], [3.365, 0.988, 21.715], [5.112, 5.122, 22.013], [1.613, 3.747, 23.483], [-0.199, 4.712, 17.976], [8.385, 7.586, 19.306], [5.225, 4.849, 19.932], [-0.14, 7.709, 23.105], [3.637, 10.079, 17.534], [-0.089, 8.721, 19.322], [8.61, 1.301, 23.529], [8.596, 10.123, 19.811], [6.863, 6.234, 21.722], [1.609, 5.12, 22.012], [3.363, 3.71, 21.526], [7.316, 8.708, 16.147], [8.669, 2.991, 15.119], [3.588, 2.71, 14.465], [4.771, 6.514, 17.163], [6.814, 3.339, 16.072], [2.472, 7.819, 17.572], [9.921, 6.805, 13.452], [3.894, 5.058, 15.595], [6.119, 3.714, 14.203], [0.807, 1.877, 19.336], [2.831, 8.967, 16.237], [2.821, 6.499, 14.404], [3.118, 8.321, 13.077], [1.594, 9.773, 13.56], [2.084, 10.493, 15.61], [3.25, 8.712, 19.386], [6.982, 4.654, 17.697], [7.761, 6.121, 12.116], [-0.247, 7.3, 17.655], [8.632, 3.008, 13.102], [5.1, 7.704, 18.946]]}, "run_times": ["melt and quench of 2 cells with the learned potential PET-MAD, 64 runs (165 atoms): 2,403 to 6,592 s each on 4 vCPUs (AMD EPYC, Intel Xeon).", "r²SCAN relaxation, 128 runs (165 atoms): 144 to 1,420 s each on 16 vCPUs (AMD EPYC, Intel Xeon).", "HSE06 single point, 4 runs (165 atoms): 436 to 690 s each on 16 vCPUs (AMD EPYC, Intel Xeon)."]}